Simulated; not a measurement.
{"formula": "TlReCl6", "space_group": "R-3", "property": "orbital make-up of the electronic states", "method": {"name": "r²SCAN+rVV10, with Löwdin's projections of the states", "program": "our DFT code", "known_error": "In our tests on 61 crystals, our DFT code and VASP agreed within 0.05 eV on a centre and 1 point on a share nine times in ten, but another choice of orbitals often changes a share by 10 to 60% of itself, and typically moves a centre by 0.1 eV, or by 0.3 for an early metal's d and 0.7 for a metal's p."}, "notes": ["Our DFT code projects the states on free atoms' orbitals, made orthogonal by Löwdin's method, and our own script averages over energy, so counts and shares are approximate.", "A shell's centre is the mean energy of the middle 80% of its filled states, over all its element's atoms, and its marks are the means around their 10% and 90% points. Its count includes its share of the bonds, so a formally empty shell has one too.", "Energies are from the Fermi level, and states are counted down to −12 eV, or −17 for Tl 6s, Tl 6p and Cl 3p. A shell may have gaps between its marks, so its centre is a mean and needn't be a level. Weight in a distant band can pull a mark far out, and the centre too.", "Densities of states are of both spins, and are converged to about 5%, except beside narrow peaks and in dips. Those at the Fermi level are averaged over about 0.1 eV, so beside a steep edge they take in its tail.", "The rest of the states lies in shells that aren't named, such as most elements' outer s, or in no orbital, as between the atoms. Most metals' empty p shells aren't projected on, so their neighbours' counts and shares take in part of that weight.", "These states are calculated without spin–orbit coupling, which would split Re 5d and Tl 6p.", "The remaining notes are on the crystal's structure and ground state.", "Without a U, r²SCAN+rVV10 can turn an insulating oxide or halide with moments into a metal.", "The magnetic orders were compared without spin–orbit coupling, which is strong on Re, and can change which is lowest.", "r²SCAN+rVV10 can give a metal moments that are too large, or that the real one lacks, and can choose the wrong order."], "caution": "The crystal's structure or ground state is in some doubt; see the notes after the results.", "structure": {"cell": {"a": 9.135, "c": 8.219}, "sites": [["Tl", "3a", 0, 0, 0], ["Re", "3b", 0, 0, 0.5], ["Cl", "18f", 0.0529, 0.2267, 0.6649]], "relaxed_in": "r²SCAN+rVV10", "starting_structure": "a calculated one, made by putting other elements into a structure from the Materials Project or the Crystallography Open Database and relaxing it with the learned potential PET-OMat"}, "values": {"filled_shells": {"Tl 6s": {"electrons_per_atom": 2.0, "centre_eV": -3.74, "lower_mark_eV": -5.7, "upper_mark_eV": -1.5}, "Tl 6p": {"electrons_per_atom": 0.7, "centre_eV": null, "lower_mark_eV": null, "upper_mark_eV": -1.5}, "Re 5d": {"electrons_per_atom": 4.8, "centre_eV": -3.87, "lower_mark_eV": -5.5, "upper_mark_eV": -0.2}, "Cl 3p": {"electrons_per_atom": 5.3, "centre_eV": -2.94, "lower_mark_eV": -5.3, "upper_mark_eV": -1.4}}, "states_at_the_fermi_level_per_eV_per_atom": 0.58, "mean_states_per_eV_per_atom_in_ranges_from_the_fermi_level": {"−1.5 to 0 eV": 0.49, "−0.3 to 0 eV": 0.52, "0 to 0.3 eV": 0.41, "0 to 1.5 eV": 0.3}, "shares_at_the_fermi_level_percent": {"Cl 3p": 49, "Re 5d": 47, "Tl 6s": 2, "Tl 6p": 1, "the rest": 1}, "states_at_the_fermi_level_per_eV_per_atom_of_its_element": {"Tl 6s": 0.088, "Tl 6p": 0.057, "Re 5d": 2.15, "Cl 3p": 0.38}}, "ground_state": {"method": "r²SCAN+rVV10", "program": "our DFT code", "energy_above_hull_meV_per_atom": 9, "magnetic_order": "ferromagnetic"}, "notes_on_the_results": {"notes": ["Part of Tl 6p lies far down, among the s bands, which pull its lower mark down to −15.6 eV, and can pull its centre too, which comes out at −6.58 eV, so neither is given as a value.", "Within 1.5 eV of the Fermi level the density of states, per eV and atom and averaged over about 0.1 eV, is highest (1.83) at −1.45 eV. It stays above half of that from −2.73 to −1.23 eV, which reaches beyond those 1.5 eV. Unaveraged, it is under 0.002, as in a gap or a very light band, from about +0.27 to +0.97 eV.", "The remaining notes are on the crystal's structure and ground state.", "The crystal's strongest bonds, judged by their lengths, formed chains before its relaxation, and now form a three-dimensional network.", "The Re ions lie on a symmetry axis and, by a rough count from the net moment, may have their d level partly filled. Uniform strains that split it led to no clearly lower state, but no run started from a Jahn–Teller distortion that alternates from ion to ion. So r²SCAN+rVV10 could have missed a gap that needs such a distortion, or an order of the orbitals or charges.", "Spin–orbit coupling takes the ground state's density of states at the Fermi level from 0.58 to 0.45 per eV per atom."]}, "run_times": {"this_property": ["Our DFT code, r²SCAN+rVV10 single point with density of states (8 atoms, 6×6×6 k-mesh, 12×12×12 k-mesh for the density of states, spin-polarised): 66 s on 16 vCPUs (Intel Xeon)."]}}